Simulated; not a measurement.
{"formula": "Fe5Al8", "space_group": "I-43m", "property": "core-level shift in X-ray photoemission", "of": {"line": "Fe 2p", "reference": "LaFePO, in space group 129"}, "method": {"name": "r²SCAN without spin–orbit coupling, with a core electron lifted to the Fermi level on one atom in a supercell of 52 atoms, and the valence electrons relaxed (ΔSCF). Our own script subtracts the reference crystal's result", "program": "VASP 6.6.1", "known_error": "Our only tests on magnets were ten lines of Fe, Co, Ni, NiO, Co₃Sn₂S₂, CuBi₂O₄ and VN (to which r²SCAN gives moments), of which divalent Cu's lay 1.5 eV below the measured one, and the others from 0.7 below to 0.4 above, while in ionic oxides without moments most lines were about 1 eV too high."}, "notes": ["The sites of Fe are numbered as the structure lists them, and a value without a site is the mean over its atoms.", "A positive shift is a higher binding energy than the reference's. The initial-state part is from the level's depth in the ground state, and the screening part is positive where the hole is screened less well than in the reference. Satellites, vibrations and surfaces are left out.", "The level's depth is from the crystal's own cell, and the screening part from two runs of the supercell with the same settings, with the hole and without. There the hole's atom is a species of its own, and the others may have softer PAW files.", "The reference was calculated at its structure as relaxed in r²SCAN.", "The remaining notes are on the crystal's structure and ground state.", "r²SCAN puts the magnetic metals Cr, Fe and Co too low in energy beside many of their compounds, so one that has been made can seem unstable, most of all where that element is among its competing phases.", "r²SCAN can give a metal moments that are too large, or that the real one lacks, and can choose the wrong order."], "values": {"binding_energy_from_the_fermi_level_eV": 707.2, "binding_energy_shift_eV": 0.4, "initial_state_part_eV": 0.49, "screening_part_eV": -0.09, "binding_energy_from_the_fermi_level_by_site_eV": {"Fe1": 707.14, "Fe2": 707.25}, "binding_energy_shift_by_site_eV": {"Fe1": 0.34, "Fe2": 0.45}, "initial_state_part_by_site_eV": {"Fe1": 0.44, "Fe2": 0.53}, "screening_part_by_site_eV": {"Fe1": -0.1, "Fe2": -0.08}, "counted_from": "the Fermi level", "reference_counted_from": "the Fermi level"}, "structure": {"cell": {"a": 8.81}, "sites": [["Fe", "8c", 0.1688, 0.1688, 0.1688], ["Fe", "12e", 0.3593, 0, 0], ["Al", "8c", 0.3944, 0.3944, 0.3944], ["Al", "24g", 0.1893, 0.1893, 0.4621]], "relaxed_in": "r²SCAN", "starting_structure": "a calculated one from the Materials Project"}, "ground_state": {"method": "r²SCAN", "program": "our DFT code", "energy_above_hull_meV_per_atom": 44, "magnetic_order": "antiferromagnetic"}, "notes_on_the_results": {"notes": ["The spins were started in the crystal's antiferromagnetic order. The reference, LaFePO, is calculated with no moments allowed, so any shift includes what the moments themselves do. The calculated moment on Fe, if it is real, would split the line into a multiplet. That is left out, since the level is averaged over both spins, so a spectrum's tallest peak may lie elsewhere. The hole changes its atom's valence moment from 2.0 to 0.6 μB at Fe1 and from 2.4 to 1.2 μB at Fe2. A real line then has satellites, and this is the energy of its best screened part."]}, "run_times": {"this_property": ["VASP, r²SCAN ground state with its core levels, 2 runs: 13 min (8 atoms, 648 k-points) and 24 min (52 atoms, 128 k-points, spin-polarised) on 16 vCPUs (AMD EPYC).", "VASP, r²SCAN ΔSCF core-level binding energy from a ground state and a core-hole run, 3 runs: from 18 min (52 atoms, 32 k-points, spin-polarised) to 51 min (64 atoms, 3×3×3 k-mesh) on 16 vCPUs, summing to 91 min.", "Together these used 34 vCPU-hours.", "Its runs, timed or not, include those on its reference."]}}